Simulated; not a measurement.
{"material": "amorphous SiO₂/largely crystalline HfO₂ with an oxide layer of 75% Ti and 25% Pm", "family": "dipole layers between amorphous silica and largely crystalline hafnia", "design": {"dopant": "Ti", "codopant": "Pm", "share": 25}, "added_cations_1e14_per_cm2": {"Pm": 1.81, "Ti": 5.44}, "method": "Learned potentials made this structure. NEP89 quenched the two films, and PET-MAD relaxed them, and then, with every mass set to 25 u, melted the middle of the stack at 5000 K, held it at 3200 K for 4.5 ps, cooled it to 1400 K in 9 ps and then to 100 K, and relaxed it. r²SCAN in our DFT code at 500 eV (PAW, Γ point, dipole correction) then relaxed it for up to 12 steps, towards 0.12 eV/Å. Atoms tagged 0 stayed where the potentials put them, and those tagged 2 moved as one body. The undoped stacks' and crystalline oxides' values were calculated beforehand in our DFT code, with the same PAW files. A threshold shift is the vacuum step of a blank, which is the same stack with a layer of HfO₂, less this stack's. The learned potential is poor for open 4f shells, so it melted La in place of Pm, and only the DFT relaxation tells the two apart. There Pm is trivalent, with its 4f electrons held in the core, so their levels are left out of the gap.", "check_against_measurements": "This method missed its check: for six elements, differences between mean shifts were 0.32 V off, where 0.25 was allowed and predicting no change gives 0.44. That supports a large change's direction, and not its size. The other quantities are unchecked. No measured shift was compared for Pm. Measured with Ti alone, in other stacks: about +0.25 V for 1 nm of its oxide (Maeng et al., Applied Physics Letters 96, 082905, 2010).", "limits": "There is no silicon channel, gate metal or fixed charge, and the layer was put at the interface by hand. The potentials have no explicit long-range electrostatics. PET-MAD's energies favour large dipoles more than r²SCAN's do, so it probably exaggerates differences between layers. The slab's free faces can set its gap. The melt's height is fixed by an assumed volume for each oxide, which the added thickness mostly repeats.", "note": "This is one small glass. Its step scatters from glass to glass by 0.6 to 1.2 V, depending on the layer, so only the mean of many is a prediction. A state's shares are as our DFT code divides it among the atoms, and another division would give other shares.", "caution": "Some of these results are doubtful; see the notes after them.", "zero_of_the_shifts": "The blank only adds HfO₂ to HfO₂, which should shift nothing, yet its vacuum step lies 0.26 ± 0.05 V from that of the stack with no layer, for an unknown cause. So the zero of these shifts is unsure by about that much, and those from the blank were mostly more negative than the measured ones. This layer's mean shift is negative from the blank and positive from the stack with no layer, so the calculation doesn't show which way it moves a threshold.", "threshold_shift_of_all_cells_V": {"mean": -0.133, "standard_error": 0.073, "cells": 127, "mean_from_the_stack_with_no_layer": 0.135}, "r2SCAN": {"vacuum_step_hafnia_less_silica_eV": -3.237, "slab_gap_eV": 2.384, "highest_filled_state_shares": {"Si": 0.03, "O": 0.96, "Hf": 0.0, "Pm": 0.0, "Ti": 0.0}, "lowest_empty_state_shares": {"Si": 0.01, "O": 0.2, "Hf": 0.02, "Pm": 0.0, "Ti": 0.77}, "threshold_shift_V": 0.932, "largest_force_left_eV_per_angstrom": 0.087, "dopants": {"Pm": {"effective_coordination_number": 4.16, "oxygen_bond_angstrom": 2.293, "share_of_its_oxygens_on_Si": 1.0, "share_of_its_oxygens_on_Hf": 0.0}, "Ti": {"effective_coordination_number": 4.34, "oxygen_bond_angstrom": 1.884, "share_of_its_oxygens_on_Si": 0.45, "share_of_its_oxygens_on_Hf": 0.5}}, "Si_O_Si_bridges": 38, "oxygens_on_one_Si": 20, "O_O_bonds": 0}, "structure_from_the_learned_potentials": {"cell_angstrom": [10.5, 10.5, 29.0], "elements": "Si O Si Si Si O O Si O O Si O O O O O Si O Si O O O O Si O Si Si O O O O Si O O O Si Si Si O O O Si Si Si Si O Si O O O O O O Si O O Si O O O O O O O O O Si O O Si O O Hf Hf O O O O Hf O Hf O O O O O O O Hf O O O O Hf Hf O O O Hf Hf O O Hf Hf O O O Hf O O O O O O O Hf Hf O Hf O O O O O O O O Hf O Hf O Hf Hf O O Hf O Hf O Hf O Hf Hf O Pm O O Ti O O O Ti O O O Ti O Ti Ti O Ti O O O Pm O O", "tags": "00010100000110000111010101100011010000111011011010101100001101001110101121222121112211121121222212212221221122112221221111221112121121122122111111111111111111111111111", "positions_angstrom": [[4.517, 4.554, 6.166], [3.075, 4.313, 6.86], [4.161, 9.939, 6.183], [7.368, 1.517, 13.722], [8.043, 7.101, 6.249], [2.711, 0.869, 13.089], [4.951, 3.144, 5.51], [3.866, 0.668, 8.664], [1.1, 3.578, 8.526], [8.564, 9.489, 8.615], [5.426, 1.963, 6.527], [8.121, 7.735, 10.666], [6.74, 9.996, 10.531], [9.339, 2.092, 8.254], [1.422, 2.11, 6.419], [8.844, 5.83, 5.652], [1.598, 0.598, 7.0], [7.176, 5.927, 15.182], [1.242, 1.398, 13.518], [5.713, 6.397, 12.16], [9.036, 8.365, 6.311], [3.438, 10.219, 15.5], [6.899, 2.22, 7.092], [8.111, 6.893, 16.162], [2.257, 0.732, 8.478], [4.934, 6.727, 10.807], [8.169, 9.256, 10.179], [7.51, 6.721, 7.746], [4.508, 1.939, 7.881], [8.569, 0.456, 6.358], [0.053, 0.322, 13.331], [9.313, 9.986, 12.723], [5.689, 4.797, 7.273], [7.513, 8.388, 16.118], [2.621, 10.382, 5.964], [6.006, 6.187, 8.045], [9.541, 4.578, 6.368], [8.461, 1.982, 6.873], [0.535, 9.008, 15.852], [5.774, 6.014, 9.605], [9.291, 10.031, 11.114], [9.264, 9.726, 7.147], [2.789, 4.851, 11.431], [2.701, 1.062, 16.097], [1.624, 3.633, 6.973], [1.191, 4.906, 11.294], [5.193, 9.753, 10.94], [5.227, 0.574, 5.712], [3.543, 3.501, 11.034], [0.638, 4.596, 6.109], [9.799, 3.394, 10.478], [5.017, 7.252, 7.325], [9.49, 8.438, 13.292], [6.136, 4.799, 15.744], [9.304, 4.631, 8.002], [4.519, 5.859, 5.175], [5.155, 7.275, 5.698], [0.322, 10.137, 7.192], [7.954, 6.266, 17.665], [5.441, 5.183, 17.173], [6.736, 7.377, 5.314], [1.499, 1.648, 15.161], [4.384, 8.617, 5.277], [4.37, 9.854, 7.823], [3.842, 2.221, 16.358], [4.333, 0.462, 10.209], [0.01, 3.939, 11.86], [8.979, 3.137, 5.851], [7.013, 3.477, 16.297], [10.008, 3.449, 8.887], [0.759, 2.754, 12.757], [9.443, 4.777, 12.685], [3.674, 2.996, 22.305], [1.833, 6.805, 19.622], [8.918, 1.585, 21.819], [3.676, 1.624, 23.779], [1.927, 4.114, 22.002], [9.629, 6.678, 15.56], [0.176, 2.999, 22.3], [8.835, 2.726, 18.263], [5.428, 1.463, 19.721], [1.882, 3.14, 18.306], [5.423, 1.585, 21.818], [3.672, 6.883, 23.75], [3.932, 7.55, 14.457], [0.138, 7.938, 20.117], [5.372, 8.275, 18.122], [1.93, 9.37, 21.991], [5.302, 6.852, 19.652], [7.241, 0.184, 19.534], [7.175, 4.444, 23.823], [0.645, 6.036, 17.807], [3.671, 4.441, 23.825], [0.178, 8.254, 22.271], [5.423, 5.592, 23.388], [8.923, 4.111, 22.008], [5.248, 0.29, 17.772], [3.681, 9.68, 23.809], [8.928, 0.329, 23.396], [0.291, 9.586, 17.767], [5.423, 4.112, 22.013], [0.177, 4.444, 23.817], [7.178, 8.25, 22.275], [3.679, 4.064, 17.846], [0.174, 6.884, 23.743], [5.42, 6.839, 21.797], [3.727, 2.746, 20.095], [8.902, 7.015, 19.578], [5.432, 9.368, 21.994], [1.927, 6.843, 21.792], [3.64, 0.239, 19.837], [8.832, 4.988, 19.458], [7.172, 1.626, 23.78], [0.179, 9.681, 23.809], [0.177, 1.625, 23.77], [8.902, 1.334, 19.778], [3.679, 8.251, 22.272], [7.172, 6.884, 23.751], [7.184, 4.208, 18.478], [3.632, 8.054, 20.111], [2.661, 4.962, 16.262], [5.491, 2.832, 18.203], [8.919, 6.84, 21.793], [7.182, 9.681, 23.814], [0.781, 5.256, 20.122], [3.528, 5.689, 19.026], [0.216, 0.306, 19.46], [1.926, 5.592, 23.381], [8.993, 8.787, 18.263], [7.172, 2.998, 22.306], [0.152, 2.661, 20.202], [7.074, 9.482, 17.758], [8.924, 5.592, 23.383], [1.955, 8.41, 18.167], [7.143, 7.841, 20.083], [5.43, 0.33, 23.398], [1.931, 1.587, 21.817], [0.033, 4.122, 18.728], [8.927, 9.369, 21.991], [1.93, 0.33, 23.395], [6.153, 5.151, 19.768], [1.97, 1.59, 19.65], [3.678, 9.414, 18.373], [3.064, 4.906, 13.085], [7.951, 6.464, 12.491], [6.737, 2.418, 12.578], [7.168, 2.688, 20.17], [3.493, 9.352, 13.798], [6.014, 1.365, 14.737], [10.054, 0.79, 16.866], [7.474, 0.86, 16.862], [5.851, 1.707, 16.509], [1.443, 6.398, 14.638], [7.898, 0.043, 13.293], [4.813, 9.824, 12.546], [0.656, 5.461, 16.105], [3.406, 6.177, 10.773], [0.486, 8.048, 14.399], [3.381, 5.838, 14.586], [4.981, 4.543, 14.677], [9.111, 2.153, 16.349], [8.613, 2.113, 14.615], [2.23, 0.492, 17.616], [1.866, 8.745, 13.392], [4.475, 2.596, 12.819], [10.257, 3.888, 16.49], [4.75, 8.296, 10.437]]}, "structure_after_r2SCAN": {"cell_angstrom": [10.5, 10.5, 29.0], "elements": "Si O Si Si Si O O Si O O Si O O O O O Si O Si O O O O Si O Si Si O O O O Si O O O Si Si Si O O O Si Si Si Si O Si O O O O O O Si O O Si O O O O O O O O O Si O O Si O O Hf Hf O O O O Hf O Hf O O O O O O O Hf O O O O Hf Hf O O O Hf Hf O O Hf Hf O O O Hf O O O O O O O Hf Hf O Hf O O O O O O O O Hf O Hf O Hf Hf O O Hf O Hf O Hf O Hf Hf O Pm O O Ti O O O Ti O O O Ti O Ti Ti O Ti O O O Pm O O", "tags": "00010100000110000111010101100011010000111011011010101100001101001110101121222121112211121121222212212221221122112221221111221112121121122122111111111111111111111111111", "positions_angstrom": [[4.517, 4.554, 6.166], [3.075, 4.313, 6.86], [4.161, 9.939, 6.183], [7.405, 1.917, 13.51], [8.043, 7.101, 6.249], [2.881, 1.334, 13.054], [4.951, 3.144, 5.51], [3.866, 0.668, 8.664], [1.1, 3.578, 8.526], [8.564, 9.489, 8.615], [5.426, 1.963, 6.527], [8.105, 8.0, 10.757], [6.807, 10.288, 10.506], [9.339, 2.092, 8.254], [1.422, 2.11, 6.419], [8.844, 5.83, 5.652], [1.598, 0.598, 7.0], [7.21, 6.427, 14.969], [1.35, 1.766, 13.394], [5.792, 6.473, 12.165], [9.036, 8.365, 6.311], [3.506, 10.572, 15.518], [6.899, 2.22, 7.092], [8.149, 7.403, 15.95], [2.257, 0.732, 8.478], [5.027, 6.862, 10.812], [8.2, 9.479, 10.175], [7.51, 6.721, 7.746], [4.508, 1.939, 7.881], [8.569, 0.456, 6.358], [0.183, 0.648, 13.181], [9.394, 10.357, 12.599], [5.689, 4.797, 7.273], [7.561, 8.9, 15.896], [2.621, 10.382, 5.964], [6.006, 6.187, 8.045], [9.541, 4.578, 6.368], [8.461, 1.982, 6.873], [0.584, 9.467, 15.692], [5.767, 6.062, 9.612], [9.357, 10.316, 11.001], [9.264, 9.726, 7.147], [2.766, 5.114, 11.321], [2.769, 1.492, 15.939], [1.624, 3.633, 6.973], [1.176, 5.174, 11.128], [5.293, 9.935, 10.932], [5.227, 0.574, 5.712], [3.547, 3.789, 10.912], [0.638, 4.596, 6.109], [9.807, 3.477, 10.48], [5.017, 7.252, 7.325], [9.537, 8.81, 13.185], [6.194, 5.27, 15.529], [9.304, 4.631, 8.002], [4.519, 5.859, 5.175], [5.155, 7.275, 5.698], [0.322, 10.137, 7.192], [7.979, 6.791, 17.452], [5.498, 5.682, 16.947], [6.736, 7.377, 5.314], [1.527, 2.01, 15.041], [4.384, 8.617, 5.277], [4.37, 9.854, 7.823], [3.902, 2.659, 16.16], [4.318, 0.528, 10.208], [0.011, 4.219, 11.756], [8.979, 3.137, 5.851], [7.092, 3.974, 16.077], [10.008, 3.449, 8.887], [0.803, 3.115, 12.701], [9.459, 5.099, 12.56], [3.722, 3.547, 22.061], [1.89, 7.34, 19.374], [8.965, 2.136, 21.575], [3.724, 2.174, 23.535], [1.975, 4.664, 21.758], [9.662, 7.14, 15.368], [0.223, 3.55, 22.056], [8.878, 3.266, 18.031], [5.491, 1.97, 19.481], [1.927, 3.67, 18.09], [5.471, 2.136, 21.575], [3.72, 7.434, 23.506], [4.006, 7.891, 14.362], [0.186, 8.481, 19.869], [5.424, 8.802, 17.881], [1.977, 9.921, 21.747], [5.345, 7.392, 19.408], [7.304, 0.722, 19.312], [7.223, 4.995, 23.579], [0.722, 6.547, 17.565], [3.719, 4.992, 23.581], [0.226, 8.804, 22.027], [5.471, 6.142, 23.145], [8.971, 4.662, 21.764], [5.32, 0.82, 17.581], [3.728, 10.23, 23.565], [8.976, 0.88, 23.153], [0.328, 10.092, 17.58], [5.47, 4.662, 21.769], [0.225, 4.995, 23.574], [7.225, 8.801, 22.031], [3.752, 4.551, 17.694], [0.222, 7.434, 23.499], [5.468, 7.389, 21.553], [3.782, 3.308, 19.826], [8.946, 7.546, 19.349], [5.48, 9.919, 21.75], [1.975, 7.394, 21.549], [3.701, 0.777, 19.61], [8.886, 5.523, 19.236], [7.22, 2.176, 23.536], [0.227, 10.232, 23.565], [0.225, 2.176, 23.526], [8.962, 1.873, 19.534], [3.727, 8.802, 22.028], [7.22, 7.435, 23.507], [7.239, 4.739, 18.262], [3.689, 8.596, 19.878], [2.725, 5.418, 16.065], [5.558, 3.349, 17.98], [8.967, 7.391, 21.55], [7.229, 10.231, 23.57], [0.831, 5.8, 19.886], [3.579, 6.231, 18.792], [0.261, 0.834, 19.281], [1.974, 6.142, 23.138], [9.025, 9.309, 18.046], [7.22, 3.548, 22.062], [0.192, 3.211, 19.967], [7.123, 10.001, 17.523], [8.972, 6.142, 23.14], [2.013, 8.942, 17.954], [7.19, 8.381, 19.85], [5.478, 0.88, 23.154], [1.978, 2.138, 21.573], [0.083, 4.662, 18.49], [8.975, 9.919, 21.748], [1.978, 0.88, 23.151], [6.192, 5.687, 19.534], [2.006, 2.109, 19.412], [3.732, 9.951, 18.114], [3.013, 5.114, 12.997], [8.0, 6.757, 12.494], [6.754, 2.763, 12.345], [7.222, 3.232, 19.943], [3.628, 9.674, 13.773], [6.047, 1.789, 14.532], [10.064, 1.297, 16.718], [7.514, 1.372, 16.65], [5.903, 2.222, 16.286], [1.486, 6.836, 14.414], [7.994, 0.44, 13.182], [4.946, 10.052, 12.546], [0.697, 5.942, 15.864], [3.44, 6.473, 10.804], [0.575, 8.517, 14.221], [3.425, 6.166, 14.408], [5.037, 4.9, 14.5], [9.152, 2.663, 16.124], [8.631, 2.568, 14.401], [2.245, 1.024, 17.468], [2.001, 9.178, 13.264], [4.542, 3.048, 12.693], [10.303, 4.374, 16.259], [4.966, 8.442, 10.476]]}, "notes_on_the_results": {"known_limit": "Where our DFT code holds a lanthanide's 4f shell in the core, it uses pslibrary's PAW files with an added f projector. That projector was set by agreement with VASP, so a repeat in VASP isn't wholly independent. "}, "run_times": ["melt and quench of 2 cells with the learned potential PET-MAD, 64 runs (167 atoms): 2,032 to 8,424 s each on 4 vCPUs (AMD EPYC, Intel Xeon).", "r²SCAN relaxation in our DFT code, 128 runs (167 atoms): 123 to 1,285 s each on 16 vCPUs (AMD EPYC, Intel Xeon).", "HSE06 single point in our DFT code, 4 runs (167 atoms): 502 to 1,219 s each on 16 vCPUs (AMD EPYC, Intel Xeon)."]}